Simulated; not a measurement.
{"formula": "ScPt3Zn2", "space_group": "P4/mmm", "property": "plasma frequency and Fermi velocity", "method": {"name": "r²SCAN", "program": "The DFT code and BoltzTraP2 26.3.1", "known_error": "In our tests on 28 metals, its plasma frequencies missed the measured ones by 13% in the median and were mostly too high, most of all in the magnets Fe and FeSn, at 1.7 and 2.6 times the measured."}, "notes": ["BoltzTraP2 interpolated the bands from 1360 irreducible k-points. The sums over the Fermi surface are at 300 K, without spin–orbit coupling. The plasma frequency is Drude's, unscreened. All electrons are taken to have one mean free path λ, which isn't calculated. Correlations that make electrons heavier are left out."], "values": {"plasma_frequency_eV": 4.66, "rms_fermi_velocity_1e5_m_per_s": 6.39, "resistivity_times_mean_free_path_1e-16_ohm_m2": 16.1, "lowest_plasma_frequency_eV": 4.51, "highest_plasma_frequency_eV": 4.95, "resistivity_times_mean_free_path_along_best_axis_1e-16_ohm_m2": 15.4, "resistivity_times_mean_free_path_along_worst_axis_1e-16_ohm_m2": 16.5}, "structure": {"cell": {"a": 2.955, "c": 10.396}, "sites": [["Sc", "1a", 0, 0, 0], ["Pt", "1d", 0.5, 0.5, 0.5], ["Pt", "2h", 0.5, 0.5, 0.1831], ["Zn", "2g", 0, 0, 0.3433]], "relaxed_in": "r²SCAN", "starting_structure": "a calculated one from the Alexandria database"}, "ground_state": {"method": "r²SCAN", "program": "dft", "energy_above_hull_meV_per_atom": 69, "magnetic_order": "none"}, "notes_on_the_results": {"notes": ["The plasma frequency is 4.51 eV in the ab plane and 4.95 along c, with a root mean square of 4.66. On their own k-mesh, these sums have 0.31 states per eV and atom at the Fermi level.", "The resistivity times λ is 16.5 × 10⁻¹⁶ Ω m² in the ab plane and 15.4 along c, with a harmonic mean of 16.1."]}, "run_times": {"this_property": ["r²SCAN single point with band energies, 5 runs (6 atoms, 484 k-points): from 16 s (bands at 225 k-points) to 26 s (bands at 320 k-points) on 4 vCPUs (Intel Xeon), summing to 1.7 min.", "r²SCAN single point with band energies, 2 runs (6 atoms, 484 k-points): 9 s (bands at 1,360 k-points) and 13 s (bands at 510 k-points) on 16 vCPUs.", "BoltzTraP2, band interpolation and Boltzmann transport, 4 runs (6 atoms): from 11 s (6 bands, 510 irreducible k-points) to 20 s (6 bands, 1,360 irreducible k-points) on 4 vCPUs (AMD EPYC), summing to 61 s.", "Together these used 17 vCPU-minutes."]}}